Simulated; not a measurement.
{"formula": "LaPu2F11", "space_group": "Ibam", "property": "orbital make-up of the electronic states", "method": {"name": "r²SCAN+U (U = 1 eV on Pu), with Löwdin's projections of the states", "program": "dft", "known_error": "We haven't tested it with a U on an f shell, and without a U another choice of orbitals often changes a share by 10 to 60% of itself, and typically moves a centre by 0.1 eV, or by 0.3 for an early metal's d and 0.7 for a metal's p."}, "notes": ["The DFT code projects the states on free atoms' orbitals, made orthogonal by Löwdin's method, and our own script averages over energy, so counts and shares are approximate.", "A shell's centre is the mean energy of the middle 80% of its filled states, over all its element's atoms, and its marks are the means around their 10% and 90% points. Its count includes its share of the bonds, so a formally empty shell has one too.", "What a shell has below the lowest energy that is counted, as in the 2s bands of N, O and F, is left out, so its count can be short.", "Energies are from the valence-band top, and states are counted down to −12 eV. A shell may have gaps between its marks, so its centre is a mean and needn't be a level. Weight in a distant band can pull a mark far out, and the centre too.", "The U lowers the filled states of the shell that it acts on and raises the empty ones, so these figures depend on its size.", "In reality the 5f states of Pu are much changed by spin–orbit coupling and by correlation, which are left out, so their figures are only a rough guide.", "The shares of the highest filled and the lowest empty state are means over any states that are degenerate with them. Those within 0.3 eV can differ, since a flatter band nearby can outweigh that state.", "The rest of the states lies in shells that aren't named, such as most elements' outer s, or in no orbital, as between the atoms. Most metals' empty p shells aren't projected on, so their neighbours' counts and shares take in part of that weight.", "The d shells of La and Pu are wide enough to take in part of the neighbours' states, so their weight in the filled states can be too high.", "The f shell of La is empty in the free atom, so its count is mixed in from other states, and its weight in the filled states depends much on the projection.", "The remaining notes are on the crystal's structure and ground state.", "With spin–orbit coupling a gap in r²SCAN+U is usually too narrow, so it needn't be nearer the real one than the gap without.", "r²SCAN+U can choose the wrong magnetic order, or give one to a crystal that really has none."], "caution": "The crystal's structure or ground state is in some doubt; see the notes after the results.", "values": {"filled_shells": {"La 5d": {"electrons_per_atom": 0.8, "centre_eV": -3.31, "lower_mark_eV": -4.1, "upper_mark_eV": -2.2}, "La 4f": {"electrons_per_atom": 0.2, "centre_eV": -2.59, "lower_mark_eV": -3.8, "upper_mark_eV": -1.6}, "Pu 6d": {"electrons_per_atom": 1.1, "centre_eV": -3.46, "lower_mark_eV": -4.3, "upper_mark_eV": -2.4}, "Pu 5f": {"electrons_per_atom": 4.5, "centre_eV": -1.06, "lower_mark_eV": -3.2, "upper_mark_eV": -0.1}, "F 2p": {"electrons_per_atom": 5.5, "centre_eV": -2.56, "lower_mark_eV": -3.9, "upper_mark_eV": -1.6}}, "shares_within_0.3_eV_of_the_valence_band_top_percent": {"Pu 5f": 73, "F 2p": 24, "the rest": 2}, "shares_within_0.3_eV_of_the_conduction_band_bottom_percent": {"Pu 5f": 94, "F 2p": 4, "the rest": 2}, "shares_of_the_highest_filled_state_percent": {"Pu 5f": 69, "F 2p": 28, "the rest": 3}, "shares_of_the_lowest_empty_state_percent": {"Pu 5f": 95, "F 2p": 3, "the rest": 2}}, "structure": {"cell": {"a": 8.332, "b": 10.65, "c": 11.297}, "sites": [["La", "4a", 0, 0, 0.25], ["Pu", "8j", 0.1422, 0.3193, 0], ["F", "4d", 0.5, 0, 0], ["F", "8j", 0.1313, 0.7149, 0], ["F", "16k", 0.0902, 0.1796, 0.1367], ["F", "16k", 0.2286, 0.0701, 0.3675]], "relaxed_in": "r²SCAN+U (U = 1 eV on Pu)", "starting_structure": "a calculated one from the Alexandria database"}, "ground_state": {"method": "r²SCAN+U", "program": "dft", "energy_above_hull_meV_per_atom": 49, "magnetic_order": "antiferromagnetic"}, "notes_on_the_results": {"notes": ["The remaining notes are on the crystal's structure and ground state.", "The ground state's moments on plutonium are the spins alone, without the orbital moments that spin–orbit coupling brings. The real moments on plutonium, and their order, may be quite different, or they may vanish.", "The electrons with a U may settle in several states, and this is the lowest that a search found in this cell."]}, "run_times": {"this_property": ["r²SCAN+U single point with density of states (28 atoms, 4×4×4 k-mesh, 9×9×9 k-mesh for the density of states, spin-polarised): 6.7 min on 16 vCPUs (Intel Xeon)."]}}